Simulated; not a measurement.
{"formula": "FrAuH3", "space_group": "I4/mmm", "property": "Mössbauer parameters", "of": {"nucleus": "197Au"}, "method": {"name": "r²SCAN", "program": "dft", "known_error": "Those of linear gold(I) were 11 to 38% too small, and those of square-planar gold(III) up to 1.9 mm/s off, most of all where the measured one is near zero."}, "notes": ["Spin–orbit coupling is left out, which can move the gradients at and beside Au. In our tests it moved some heavy elements' by next to nothing, and Bi's in Bi₂Se₃ by over half.", "The line was fitted to shifts from −1.47 to +2.45 mm/s, so one outside that range may be further off.", "The remaining notes are on the crystal's structure and ground state.", "Nearly all the compounds of Fr from which the hull is built are copies of like elements' compounds, so a missing competing phase is likelier than usual.", "The gap in r²SCAN is typically 20 to 30% too narrow, by our tests."], "structure": {"cell": {"a": 6.558, "c": 9.24}, "sites": [["Fr", "4d", 0, 0.5, 0.25], ["Au", "2a", 0, 0, 0], ["Au", "2b", 0, 0, 0.5], ["H", "4e", 0, 0, 0.1784], ["H", "8h", 0.3236, 0.3236, 0]], "relaxed_in": "r²SCAN", "starting_structure": "a guess, made by putting other elements into another crystal's structure, with its cell estimated from like compounds, by learned potentials and a fit to DFT's volumes"}, "values": {"sites": {"Au1": {"isomer_shift_mm_per_s": null, "quadrupole_splitting_mm_per_s": -10.24, "Vzz_1e21_V_per_m2": -96.6, "asymmetry": 0, "Vzz_axis": "along c (towards a neighbouring H)"}, "Au2": {"isomer_shift_mm_per_s": null, "quadrupole_splitting_mm_per_s": 9.49, "Vzz_1e21_V_per_m2": 89.5, "asymmetry": 0, "Vzz_axis": "along c"}}}, "ground_state": {"method": "r²SCAN", "program": "dft", "energy_above_hull_meV_per_atom": 0, "magnetic_order": "none"}, "notes_on_the_results": {"notes": ["The parameters are for atoms at rest. Velocities are for the γ ray of 77.3 keV. The splitting has the sign of eQVzz, for the ground level's tabulated quadrupole moment Q of +547 mb (Stone, IAEA, INDC(NDS)-0833, 2021). A site's number counts its element's sites in the structure's order.", "At Au1 the isomer shift comes out as +5.39 mm/s.", "At Au2 the isomer shift comes out as +5.21 mm/s.", "By Löwdin's projections in the DFT code, Au1's d orbitals hold 9.73 electrons, and dxy + dx²−y² − (dxz + dyz)/2 − dz² is +0.23, with z along the axis of Vzz; Au2's d orbitals hold 9.45 electrons, and dxy + dx²−y² − (dxz + dyz)/2 − dz² is −0.39, with z along the axis of Vzz. These counts move charge from anions to cations, so they compare only between sites with like neighbours, and to about 0.03 electron. A positive imbalance makes Vzz more positive, but uneven p orbitals, which aren't counted, often outweigh it.", "The isomer shift is against a source in Pt, from the density at the nucleus by a straight line that is fitted to the measured shifts of 12 sites. It misses those by nearly a fifth of their range, so the shift isn't given as a value."]}, "run_times": {"this_property": ["r²SCAN single point with electric field gradients (10 atoms, 192 k-points): 10 s on 4 vCPUs (Intel Xeon).", "r²SCAN single point (10 atoms, 192 k-points): 10 s on 4 vCPUs (Intel Xeon).", "Together these used 80 vCPU-seconds."]}}